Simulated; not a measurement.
{"formula": "C24H34O14", "space_group": "P-1", "property": "refractive index and optical absorption", "method": {"name": "r²SCAN+rVV10 by independent particles, moved to HSE06's gap, without excitons, local fields, phonons or spin–orbit coupling", "program": "dft", "known_error": "In our tests on three crystals of molecules or rare-gas atoms the refractive index was 6 to 9% too high, partly because their relaxed cells are denser than the measured ones."}, "notes": ["Local fields, which are strong in a molecule or a molecular ion, would lower the index most along its bonds, and can halve the birefringence, though they hardly changed a carbonate's.", "The onsets rest on HSE06's gap, which is too narrow in such crystals, and leave out excitons, which lower a real edge and so take back much of that error, or reverse it. In our two tests, that gap lay 0.3 and 0.4 eV above the measured edge of absorption.", "Coordinates of k are in the reciprocal axes of the conventional cell.", "The remaining notes are on the crystal's structure and ground state.", "In a crystal of molecules, the gap in r²SCAN+rVV10 was typically 35 to 45% narrower than by G₀W₀ in our tests."], "structure": {"cell": {"a": 8.835, "b": 9.227, "c": 9.09, "alpha": 90.94, "beta": 107.23, "gamma": 116.8}, "sites": [["C", "2i", 0.0482, 0.4297, 0.1298], ["C", "2i", 0.0575, 0.6698, 0.0182], ["C", "2i", 0.0973, 0.3529, 0.2695], ["C", "2i", 0.1086, 0.6002, 0.1472], ["C", "2i", 0.1216, 0.7269, 0.4048], ["C", "2i", 0.1185, 0.8524, 0.0375], ["C", "2i", 0.2286, 0.7081, 0.3049], ["C", "2i", 0.2504, 0.8017, 0.5683], ["C", "2i", 0.2704, 0.3408, 0.2899], ["C", "2i", 0.3104, 0.2605, 0.4281], ["C", "2i", 0.3021, 0.95, 0.0158], ["C", "2i", 0.348, 0.1244, -0.0017], ["H", "2i", 0.0125, 0.7709, 0.7421], ["H", "2i", 0.0126, 0.6064, 0.403], ["H", "2i", 0.0205, 0.8773, 0.953], ["H", "2i", 0.0632, 0.8056, 0.3587], ["H", "2i", 0.1159, 0.4229, 0.377], ["H", "2i", 0.1279, 0.8997, 0.1523], ["H", "2i", 0.2584, 0.2724, 0.1847], ["H", "2i", 0.265, 0.2623, 0.879], ["H", "2i", 0.3126, 0.6568, 0.3699], ["H", "2i", 0.2986, 0.8922, 0.908], ["H", "2i", 0.3221, 0.8307, 0.2929], ["H", "2i", 0.3372, 0.0726, 0.4895], ["H", "2i", 0.318, 0.4122, 0.7276], ["H", "2i", 0.3844, 0.4646, 0.3117], ["H", "2i", 0.362, 0.7407, 0.7564], ["H", "2i", 0.3859, 0.5317, 0.8854], ["H", "2i", 0.41, 0.9495, 0.1122], ["O", "2i", 0.2225, 0.1406, 0.8936], ["O", "2i", 0.2633, 0.6902, 0.6521], ["O", "2i", 0.3238, 0.1274, 0.395], ["O", "2i", 0.3266, 0.3114, 0.5598], ["O", "2i", 0.3001, 0.4207, 0.8272], ["O", "2i", 0.3426, 0.9508, 0.6189], ["O", "2i", 0.4944, 0.2441, 0.0758]], "relaxed_in": "r²SCAN+rVV10", "starting_structure": "a measured one from the Crystallography Open Database"}, "values": {"refractive_index_at_long_wavelengths": 1.63, "electronic_permittivity": 2.65, "refractive_index_at_589_nm": 1.65, "refractive_index_at_589_nm_by_polarisation": {"at 18° from a": 1.53, "at 43° from c": 1.7, "at 42° from b": 1.72}, "birefringence_at_long_wavelengths": 0.179, "birefringence_at_589_nm": 0.199, "abbe_number": 36, "onset_of_direct_absorption_at_1_per_μm_eV": 5.04, "onset_above_band_gap_eV": 0.03, "onset_of_direct_absorption_at_10_per_μm_eV": 5.06, "direct_absorption_at_589_nm_per_μm": 0, "efficiency_of_an_ideal_solar_cell_0.5_μm_thick_by_direct_absorption_percent": 0.0}, "ground_state": {"method": "r²SCAN+rVV10", "program": "dft", "energy_above_hull_meV_per_atom": 124, "magnetic_order": "none"}, "notes_on_the_results": {"notes": ["Every transition is moved up by 0.85 eV, which makes the least direct gap 5.04 eV, as in HSE06. The band gap in HSE06 is 5.01 eV, and without phonons nothing is absorbed between the two.", "The transition across r²SCAN+rVV10's least direct gap, at the zone-boundary point k = (0, 0.5, −0.5), is weak: its Kane energy 2|p|²/m is 0.77 eV, as a mean over polarisations. The first transition at that point whose mean Kane energy is 1 eV or more lies 0.75 eV higher. But absorption is strong just above that gap, so the transition across the least direct gap doesn't describe the edge.", "Some polarisation reaches 1 per μm at 5.04 eV, and at 5.22 eV all of them do, a spread of 0.18 eV. The first polarisation lies at 31° from c and the last at 15° from a, 88° apart.", "Up to 12 eV, the mean ε₂, smoothed by 0.1 eV, has peaks of 2.4 at 5.2 eV, 1.8 at 6.0 eV, 2.2 at 7.9 eV and 1.3 at 9.2 eV.", "The remaining notes are on the crystal's structure and ground state.", "Its volume ends 8% smaller than in the measured structure from which it began. The calculation leaves out thermal and zero-point expansion."]}, "run_times": {"this_property": ["HSE06 single point with band energies (72 atoms, 12 k-points, bands at 8 k-points): 23 s on 32 vCPUs (Intel Xeon).", "r²SCAN+rVV10 single point with independent-particle optics (72 atoms, 36 k-points, 267 bands, k·p interpolation between the k-points): 1.8 min on 16 vCPUs (Intel Xeon).", "r²SCAN+rVV10 single point with independent-particle optics (72 atoms, 36 k-points, 1 k-point for the optics, 104 empty bands): 63 s on 16 vCPUs (Intel Xeon).", "Together these used 58 vCPU-minutes."]}}